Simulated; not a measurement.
{"formula": "C15H13FO3S", "space_group": "P-1", "property": "refractive index and optical absorption", "method": {"name": "r²SCAN+rVV10 by independent particles, moved to HSE06's gap, without excitons, local fields, phonons or spin–orbit coupling", "program": "dft", "known_error": "In our tests on three crystals of molecules or rare-gas atoms the refractive index was 6 to 9% too high, partly because their relaxed cells are denser than the measured ones."}, "notes": ["Local fields, which are strong in a molecule or a molecular ion, would lower the index most along its bonds, and can halve the birefringence, though they hardly changed a carbonate's.", "The onsets rest on HSE06's gap, which is too narrow in such crystals, and leave out excitons, which lower a real edge and so take back much of that error, or reverse it. In our two tests, that gap lay 0.3 and 0.4 eV above the measured edge of absorption.", "Coordinates of k are in the reciprocal axes of the conventional cell.", "The remaining notes are on the crystal's structure and ground state.", "In a crystal of molecules, the gap in r²SCAN+rVV10 was typically 35 to 45% narrower than by G₀W₀ in our tests."], "structure": {"cell": {"a": 5.453, "b": 8.438, "c": 14.111, "alpha": 81.82, "beta": 89.8, "gamma": 74}, "sites": [["C", "2i", 0.021, 0.2917, 0.3901], ["C", "2i", 0.0381, 0.1196, 0.6737], ["C", "2i", 0.0468, 0.6436, 0.1683], ["C", "2i", 0.0713, 0.1466, 0.349], ["C", "2i", 0.0843, 0.9608, 0.6338], ["C", "2i", 0.0986, 0.4941, 0.1319], ["C", "2i", 0.1808, 0.8429, 0.2589], ["C", "2i", 0.1843, 0.6744, 0.5505], ["C", "2i", 0.2306, 0.678, 0.2247], ["C", "2i", 0.2923, 0.9194, 0.5753], ["C", "2i", 0.3442, 0.7768, 0.5325], ["C", "2i", 0.3356, 0.3778, 0.1528], ["C", "2i", 0.4127, 0.7692, 0.9985], ["C", "2i", 0.4649, 0.5585, 0.2465], ["C", "2i", 0.481, 0.592, 0.7894], ["H", "2i", 0.0416, 0.5337, 0.9124], ["H", "2i", 0.1353, 0.2633, 0.8482], ["H", "2i", 0.1372, 0.3776, 0.3773], ["H", "2i", 0.1324, 0.9437, 0.1977], ["H", "2i", 0.2341, 0.1178, 0.3038], ["H", "2i", 0.2375, 0.7464, 0.9746], ["H", "2i", 0.2991, 0.685, 0.7727], ["H", "2i", 0.354, 0.8543, 0.2928], ["H", "2i", 0.3648, 0.8819, 0.0324], ["H", "2i", 0.4117, 1.0031, 0.5644], ["H", "2i", 0.3925, 0.4146, 0.7098], ["H", "2i", 0.5035, 0.744, 0.486], ["H", "2i", 0.4712, 0.3366, 0.9528], ["O", "2i", 0.1703, 0.214, 0.6532], ["O", "2i", 0.174, 0.1659, 0.07], ["O", "2i", 0.4229, 0.9404, 0.8304], ["S", "2i", 0.411, 0.1909, 0.1027], ["F", "2i", 0.2319, 0.5363, 0.509]], "relaxed_in": "r²SCAN+rVV10", "starting_structure": "a measured one from the Crystallography Open Database"}, "values": {"refractive_index_at_long_wavelengths": 1.77, "electronic_permittivity": 3.12, "refractive_index_at_589_nm": 1.81, "refractive_index_at_589_nm_by_polarisation": {"at 31° from c": 1.63, "at 8° from a": 1.8, "at 23° from b": 1.98}, "birefringence_at_long_wavelengths": 0.303, "birefringence_at_589_nm": 0.345, "abbe_number": 25, "onset_of_direct_absorption_at_1_per_μm_eV": 4.52, "onset_above_band_gap_eV": 0.07, "onset_of_direct_absorption_at_10_per_μm_eV": 4.85, "direct_absorption_at_589_nm_per_μm": 0, "efficiency_of_an_ideal_solar_cell_0.5_μm_thick_by_direct_absorption_percent": 0.0}, "ground_state": {"method": "r²SCAN+rVV10", "program": "dft", "energy_above_hull_meV_per_atom": 217, "magnetic_order": "none"}, "notes_on_the_results": {"notes": ["Every transition is moved up by 1.00 eV, which makes the least direct gap 4.50 eV, as in HSE06. The band gap in HSE06 is 4.45 eV, and without phonons nothing is absorbed between the two.", "The transition across r²SCAN+rVV10's least direct gap, at the zone-boundary point k = (0.5, 0, −0.5), is forbidden or nearly so: its Kane energy 2|p|²/m is under 0.01 eV. The first transition at that point whose mean Kane energy is 1 eV or more lies 0.39 eV higher.", "Some polarisation reaches 1 per μm at 4.50 eV, and at 4.91 eV all of them do, a spread of 0.41 eV. The first polarisation lies at 47° from b and the last at 47° from c, 85° apart.", "Up to 11 eV, the mean ε₂, smoothed by 0.1 eV, has peaks of 3.6 at 5.1 eV, 4.6 at 5.9 eV, 4.6 at 6.4 eV and 0.91 at 7.5 eV.", "The remaining notes are on the crystal's structure and ground state.", "Its volume ends 5% smaller than in the measured structure from which it began. The calculation leaves out thermal and zero-point expansion."]}, "run_times": {"this_property": ["HSE06 single point with band energies (66 atoms, 16 k-points, bands at 5 k-points): 30 s on 32 vCPUs (Intel Xeon).", "r²SCAN+rVV10 single point with independent-particle optics (66 atoms, 30 k-points, 258 bands, k·p interpolation between the k-points): 75 s on 16 vCPUs (Intel Xeon).", "r²SCAN+rVV10 single point with independent-particle optics (66 atoms, 30 k-points, 1 k-point for the optics, 91 empty bands): 36 s on 16 vCPUs (Intel Xeon).", "Together these used 46 vCPU-minutes."]}}